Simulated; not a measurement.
{"formula": "BaPt2GeBi", "space_group": "P2_1/m", "property": "Bader charges", "method": {"name": "r²SCAN, with Bader's analysis of the density", "program": "our DFT code", "known_error": "In our tests on over 100 crystals, our DFT code's and VASP's mean charges of an element differed by 0.01 e in the median, and by about 0.3 e at most, in perchlorates, where our DFT code's match a calculation with all the electrons."}, "notes": ["Sites are numbered by element in the order of the structure's list, and are given only where an element's atoms differ by 0.05 e or more.", "A Bader charge is not an oxidation state: in a salt it's usually smaller, and in an alloy it also counts how the atoms share the space.", "Our own script averages the atoms' charges, and gives any maximum of the density on a bond between two like atoms of a non-metal or metalloid to those atoms.", "Electrons between the atoms, as in an electride, count as an atom's unless the density has a maximum there.", "The values leave out spin–orbit coupling."], "values": {"mean_charges_e": {"Ba": 1.33, "Pt": -0.94, "Ge": 0.38, "Bi": 0.18}, "charges_of_unlike_sites_e": {"Pt1": -1.06, "Pt2": -0.82}, "mean_basin_volumes_Å3": {"Ba": 24.5, "Pt": 25.4, "Ge": 16.4, "Bi": 25.8}}, "structure": {"cell": {"a": 4.819, "b": 4.69, "c": 10.396, "beta": 90.82}, "sites": [["Ba", "2e", 0.2393, 0.25, 0.2668], ["Pt", "2e", 0.248, 0.25, 0.8381], ["Pt", "2e", 0.6979, 0.25, 0.4942], ["Ge", "2e", 0.219, 0.25, 0.5998], ["Bi", "2e", 0.7473, 0.25, 0.999]], "relaxed_in": "r²SCAN", "starting_structure": "a calculated one from the Open Quantum Materials Database"}, "ground_state": {"method": "r²SCAN", "program": "our DFT code", "energy_above_hull_meV_per_atom": 24, "magnetic_order": "none"}, "run_times": {"this_property": ["Our DFT code, r²SCAN single point with Bader charges (10 atoms, 360 k-points): 20 s on 16 vCPUs (AMD EPYC)."]}}